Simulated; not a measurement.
{"series": "Ions by the loss of tBu from PHₙ(tBu), in the gas", "what_changes": "the number of H ligands, n", "about": "These values are gathered from the members' own records, and the series may have further members that aren't given here. A pair of members is compared in the methods that have both. The methods disagree on it if two put it in opposite orders, each by more than any stated margin, and it's otherwise too close to tell if one is within that margin. Signs are counted likewise. A percentage is null where the mean size is within the margin. Agreement between methods doesn't show that they're right.", "quantities": [{"quantity": "the threshold at 0 K of dissociative attachment, with the electron on what is lost, in eV", "methods_and_checks": ["A threshold is the least energy that an electron has to bring for the parts at rest, with no barrier or resonance calculated, and a negative one means that the step gives out energy. Single points in PySCF, in a triple-zeta basis with diffuse functions (quadruple zeta for CCSD(T)), on ωB97X-D3(BJ) structures, with a shared spin–orbit shift and, unless the value is vertical, zero-point energy. A member may never have been made. Each ion has the lowest form that any start reached. Other isomers weren't searched for, and may lie lower. Thresholds of attachment aren't checked against measurements."], "members": [{"member": "e⁻ + P(tBu) → P + tBu⁻", "ωB97M-V": 2.57, "PBE0-D3(BJ)": 2.64, "r²SCAN-D4": 2.49, "B2GP-PLYP-D3(BJ)": 2.51, "CCSD(T)": 2.39}, {"member": "e⁻ + PH(tBu) → PH + tBu⁻", "ωB97M-V": 2.75, "PBE0-D3(BJ)": 2.73, "r²SCAN-D4": 2.58, "B2GP-PLYP-D3(BJ)": 2.67, "CCSD(T)": 2.61}, {"member": "e⁻ + PH2(tBu) → PH2 + tBu⁻", "ωB97M-V": 2.92, "PBE0-D3(BJ)": 2.85, "r²SCAN-D4": 2.64, "B2GP-PLYP-D3(BJ)": 2.85, "CCSD(T)": 2.82}], "agreement": {"margin": 0.05, "all methods": {"on_each_member's_sign": {"agree": 3, "disagree": 0}, "on_each_pair's_order": {"agree": 3, "disagree": 0}}, "PBE0-D3(BJ) against ωB97M-V": {"on_each_member's_sign": {"agree": 3, "disagree": 0}, "on_each_pair's_order": {"agree": 3, "disagree": 0}, "mean_difference": -0.00667, "mean_absolute_difference_as_percent_of_the_mean_size": 1.9, "mean_absolute_difference_in_changes_between_members_as_percent_of_their_mean_size": 40.0}, "r²SCAN-D4 against ωB97M-V": {"on_each_member's_sign": {"agree": 3, "disagree": 0}, "on_each_pair's_order": {"agree": 3, "disagree": 0}, "mean_difference": -0.177, "mean_absolute_difference_as_percent_of_the_mean_size": 6.4, "mean_absolute_difference_in_changes_between_members_as_percent_of_their_mean_size": 57.1}, "B2GP-PLYP-D3(BJ) against ωB97M-V": {"on_each_member's_sign": {"agree": 3, "disagree": 0}, "on_each_pair's_order": {"agree": 3, "disagree": 0}, "mean_difference": -0.07, "mean_absolute_difference_as_percent_of_the_mean_size": 2.5, "mean_absolute_difference_in_changes_between_members_as_percent_of_their_mean_size": 5.7}, "CCSD(T) against ωB97M-V": {"on_each_member's_sign": {"agree": 3, "disagree": 0}, "on_each_pair's_order": {"agree": 3, "disagree": 0}, "mean_difference": -0.14, "mean_absolute_difference_as_percent_of_the_mean_size": 5.1, "mean_absolute_difference_in_changes_between_members_as_percent_of_their_mean_size": 22.9}}}, {"quantity": "the threshold at 0 K of dissociative ionisation, in eV", "methods_and_checks": ["A threshold is the least energy that an electron has to bring for the parts at rest, with no barrier or resonance calculated, and a negative one means that the step gives out energy. Single points in PySCF, in a triple-zeta basis with diffuse functions (quadruple zeta for CCSD(T)), on ωB97X-D3(BJ) structures, with a shared spin–orbit shift and, unless the value is vertical, zero-point energy. A member may never have been made. Each ion has the lowest form that any start reached. Other isomers weren't searched for, and may lie lower. The check that follows covers only the members that are marked as within it. On 16 measured thresholds of dissociative ionisation (of halomethanes, three hydrides and three carbonyls), ωB97M-V is off by a mean of 0.25 eV (2.1%), which passes the limit of 3% that was set beforehand, as do its trends."], "members": [{"member": "e⁻ + P(tBu) → P⁺ + tBu + 2 e⁻", "ωB97M-V": 12.68, "PBE0-D3(BJ)": 12.91, "r²SCAN-D4": 12.88, "B2GP-PLYP-D3(BJ)": 12.71, "CCSD(T)": 12.86}, {"member": "e⁻ + PH(tBu) → PH⁺ + tBu + 2 e⁻", "ωB97M-V": 12.57, "PBE0-D3(BJ)": 12.73, "r²SCAN-D4": 12.73, "B2GP-PLYP-D3(BJ)": 12.59, "CCSD(T)": 12.73}, {"member": "e⁻ + PH2(tBu) → PH2⁺ + tBu + 2 e⁻", "ωB97M-V": 12.47, "PBE0-D3(BJ)": 12.6, "r²SCAN-D4": 12.57, "B2GP-PLYP-D3(BJ)": 12.5, "CCSD(T)": 12.6}], "agreement": {"margin": 0.05, "all methods": {"on_each_member's_sign": {"agree": 3, "disagree": 0}, "on_each_pair's_order": {"agree": 3, "disagree": 0}}, "PBE0-D3(BJ) against ωB97M-V": {"on_each_member's_sign": {"agree": 3, "disagree": 0}, "on_each_pair's_order": {"agree": 3, "disagree": 0}, "mean_difference": 0.173, "mean_absolute_difference_as_percent_of_the_mean_size": 1.4, "mean_absolute_difference_in_changes_between_members_as_percent_of_their_mean_size": 47.6}, "r²SCAN-D4 against ωB97M-V": {"on_each_member's_sign": {"agree": 3, "disagree": 0}, "on_each_pair's_order": {"agree": 3, "disagree": 0}, "mean_difference": 0.153, "mean_absolute_difference_as_percent_of_the_mean_size": 1.2, "mean_absolute_difference_in_changes_between_members_as_percent_of_their_mean_size": 47.6}, "B2GP-PLYP-D3(BJ) against ωB97M-V": {"on_each_member's_sign": {"agree": 3, "disagree": 0}, "on_each_pair's_order": {"agree": 3, "disagree": 0}, "mean_difference": 0.0267, "mean_absolute_difference_as_percent_of_the_mean_size": 0.2, "mean_absolute_difference_in_changes_between_members_as_percent_of_their_mean_size": 4.8}, "CCSD(T) against ωB97M-V": {"on_each_member's_sign": {"agree": 3, "disagree": 0}, "on_each_pair's_order": {"agree": 3, "disagree": 0}, "mean_difference": 0.157, "mean_absolute_difference_as_percent_of_the_mean_size": 1.2, "mean_absolute_difference_in_changes_between_members_as_percent_of_their_mean_size": 23.8}}}, {"quantity": "the threshold at 0 K of dissociative attachment, with the electron on what remains, in eV", "methods_and_checks": ["A threshold is the least energy that an electron has to bring for the parts at rest, with no barrier or resonance calculated, and a negative one means that the step gives out energy. Single points in PySCF, in a triple-zeta basis with diffuse functions (quadruple zeta for CCSD(T)), on ωB97X-D3(BJ) structures, with a shared spin–orbit shift and, unless the value is vertical, zero-point energy. A member may never have been made. Each ion has the lowest form that any start reached. Other isomers weren't searched for, and may lie lower. Thresholds of attachment aren't checked against measurements."], "members": [{"member": "e⁻ + P(tBu) → P⁻ + tBu", "ωB97M-V": 1.65, "PBE0-D3(BJ)": 1.63, "r²SCAN-D4": 1.49, "B2GP-PLYP-D3(BJ)": 1.71, "CCSD(T)": 1.69}, {"member": "e⁻ + PH(tBu) → PH⁻ + tBu", "ωB97M-V": 1.59, "PBE0-D3(BJ)": 1.52, "r²SCAN-D4": 1.37, "B2GP-PLYP-D3(BJ)": 1.63, "CCSD(T)": 1.63}, {"member": "e⁻ + PH2(tBu) → PH2⁻ + tBu", "ωB97M-V": 1.56, "PBE0-D3(BJ)": 1.46, "r²SCAN-D4": 1.29, "B2GP-PLYP-D3(BJ)": 1.6, "CCSD(T)": 1.6}], "agreement": {"margin": 0.05, "all methods": {"on_each_member's_sign": {"agree": 3, "disagree": 0}, "on_each_pair's_order": {"agree": 2, "disagree": 0, "too_close_to_tell": 1}}, "PBE0-D3(BJ) against ωB97M-V": {"on_each_member's_sign": {"agree": 3, "disagree": 0}, "on_each_pair's_order": {"agree": 2, "disagree": 0, "too_close_to_tell": 1}, "mean_difference": -0.0633, "mean_absolute_difference_as_percent_of_the_mean_size": 4.0, "mean_absolute_difference_in_changes_between_members_as_percent_of_their_mean_size": 88.9}, "r²SCAN-D4 against ωB97M-V": {"on_each_member's_sign": {"agree": 3, "disagree": 0}, "on_each_pair's_order": {"agree": 2, "disagree": 0, "too_close_to_tell": 1}, "mean_difference": -0.217, "mean_absolute_difference_as_percent_of_the_mean_size": 13.5, "mean_absolute_difference_in_changes_between_members_as_percent_of_their_mean_size": 122.2}, "B2GP-PLYP-D3(BJ) against ωB97M-V": {"on_each_member's_sign": {"agree": 3, "disagree": 0}, "on_each_pair's_order": {"agree": 2, "disagree": 0, "too_close_to_tell": 1}, "mean_difference": 0.0467, "mean_absolute_difference_as_percent_of_the_mean_size": 2.9, "mean_absolute_difference_in_changes_between_members_as_percent_of_their_mean_size": 22.2}, "CCSD(T) against ωB97M-V": {"on_each_member's_sign": {"agree": 3, "disagree": 0}, "on_each_pair's_order": {"agree": 2, "disagree": 0, "too_close_to_tell": 1}, "mean_difference": 0.04, "mean_absolute_difference_as_percent_of_the_mean_size": 2.5, "mean_absolute_difference_in_changes_between_members_as_percent_of_their_mean_size": 0.0}}}]}